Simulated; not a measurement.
{"formula": "Cs2KTbCl6", "space_group": "Fm-3m", "property": "surface energy and band edges", "of": {"face": "(1 1 1)", "termination": "half a plane of K, with Cs at 1.60 Å beneath it as cut"}, "method": {"name": "r²SCAN+rVV10 on a slab", "program": "our DFT code"}, "notes": ["The cut leaves half of one plane on each side, and a face that ends in a whole plane can have very different values.", "The cut breaks 11.3 Cs–Cl (3.93 Å) and 5.6 K–Cl (2.92 Å) bonds per nm², for the two new faces together.", "The slab is bare and stoichiometric. A learned potential (PET-OMat) chose its cut and starting positions, from which r²SCAN+rVV10 relaxed it, with its middle held.", "The remaining notes are on the crystal's structure and ground state.", "A real form can lie above another if it is made at high pressure or temperature. DFT can also misrank two forms, as r²SCAN puts rutile above anatase, and hcp Co above bcc.", "Tb is calculated as trivalent, with its 4f electrons held in the core, so their moment and levels are left out. Its PAW file is pslibrary's, regenerated with an added f projector that was set by agreement with VASP.", "The gap in r²SCAN+rVV10 is usually too narrow, but the 4f levels that are left out, above all Pr's and Tb's, can really lie inside a wide gap, and make the real one narrower still."], "caution": "Some of these results are doubtful; see the notes after them.", "values": {"surface_energy_J_per_m2": null, "ionisation_energy_eV": null, "electron_affinity_eV": null}, "structure": {"cell": {"a": 11.095}, "sites": [["Cs", "8c", 0.25, 0.25, 0.25], ["K", "4a", 0, 0, 0], ["Tb", "4b", 0.5, 0.5, 0.5], ["Cl", "24e", 0.2635, 0, 0]], "relaxed_in": "r²SCAN+rVV10", "starting_structure": "a calculated one from the Materials Project", "slab": {"atoms": 60, "thickness_A": 19.2, "surface_cell": {"a": 7.85, "b": 13.59, "gamma": 90.0}}}, "ground_state": {"method": "r²SCAN+rVV10", "program": "our DFT code", "energy_above_hull_meV_per_atom": 13, "magnetic_order_without_4f_moments": "none"}, "notes_on_the_results": {"notes": ["More than 3.5 Å below the face, neighbouring atoms move 0.5 Å against each other as the slab relaxes, so it may no longer be a piece of this crystal. So its figures are unreliable, and none is given as a value.", "The remaining notes are on the crystal's structure and ground state.", "Another structure of this formula, one from Alexandria in space group P2_1/c, lies 10 meV per atom below the crystal."], "on_the_method": {"known_error": "None applies, since it gives no value."}}, "run_times": {"this_property": ["The learned potential PET-OMat, first guess at the structure, which DFT may not use (10 atoms): 8 s on 4 vCPUs (AMD EPYC).", "The learned potential PET-OMat, screening and relaxations of candidate slabs, 3 runs (at most 128 atoms): from 1.9 min (1 face) to 4.7 min (7 faces) on 16 vCPUs (AMD EPYC), summing to 9.2 min.", "Our DFT code, r²SCAN+rVV10 relaxation in a fixed cell, 6 runs (cell with vacuum): from 23 s (30 atoms, 9 k-points, 5 steps) to 71 s (60 atoms, 6 k-points, 8 steps) on 16 vCPUs (AMD EPYC), summing to 3.8 min.", "Our DFT code, r²SCAN+rVV10 single point, 6 runs (cell with vacuum): from 17 s (30 atoms, 6 k-points) to 35 s (60 atoms, 6 k-points) on 16 vCPUs (AMD EPYC), summing to 2.3 min.", "Our DFT code, r²SCAN+rVV10 single point, 5 runs: from 12 s (10 atoms, 45 k-points) to 41 s (30 atoms, 4 k-points, cell with vacuum) on 4 vCPUs (AMD EPYC), summing to 2.1 min.", "Our DFT code, r²SCAN+rVV10 single point with band energies, 3 runs (cell with vacuum): from 44 s (40 atoms, 9 k-points, bands at 16 k-points) to 62 s (60 atoms, 6 k-points, bands at 14 k-points) on 16 vCPUs, summing to 2.7 min.", "Our DFT code, r²SCAN+rVV10 single point with band energies, 2 runs (10 atoms, bands at 1 k-point): 9 s (16 k-points) and 9 s (3×3×3 k-mesh) on 4 vCPUs (AMD EPYC).", "Our DFT code, HSE06 single point, 3 runs: from 15 s (10 atoms, 16 k-points) to 7.0 min (30 atoms, 4 k-points, cell with vacuum) on 16 vCPUs, summing to 13 min.", "Together these used 8.4 vCPU-hours.", "These runs were for 3 cuts of its faces together."]}}